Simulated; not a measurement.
{"formula": "Sr2GaTaO6", "space_group": "I4/m", "property": "point defect", "of": {"defect": "Sr vacancy"}, "method": {"name": "HSE06 supercell at one k-point, with the atoms held where r²SCAN left them after a search in PBEsol, and corrected for its size", "program": "VASP 6.6.1, with our DFT code for the band gap and the permittivities, and pydefect 0.10.1 for the correction", "known_error": "This sort of defect wasn't checked systematically, but donors' levels deeper than 0.1 eV were 0.3 eV from measured ones on average, and anion vacancies' 0.5 eV; it binds localised holes less deeply than our study in r²SCAN, by up to 2 eV in the widest gaps."}, "notes": ["Charges from +2 to −2 were calculated, in a supercell of 60 atoms whose images lie 9.6 Å apart. There, at one mean-value k-point, away from Γ, VASP relaxed 39 defect structures with PBEsol, and then, with r²SCAN, the best at each charge that the defect held. A relaxation stops, often at its first step in the second functional, once it is predicted to gain under 4 meV more in the first or 8 meV in the second, and that gain is counted. One that runs out of steps may have up to 50 meV left. The size correction (after Kumagai and Oba) uses a static permittivity of 25 to 27 by axis.", "Only the nearest neighbours are listed, so longer bonds may be left out.", "In such a compound of Ta, HSE06's gap may be too wide as well as too narrow, and the levels' depths err with it.", "The remaining notes are on the crystal's structure and ground state.", "In a wide-gap oxide of Ti, V, Nb, Ta, Mo or W, the gap in r²SCAN is typically 0 to 15% below the measured edge of absorption, by our tests.", "With spin–orbit coupling a gap in r²SCAN is usually too narrow, so it needn't be nearer the real one than the gap without."], "caution": "Some of these results are doubtful; see the notes after them.", "structure": {"cell": {"a": 5.561, "c": 7.927}, "sites": [["Sr", "4d", 0, 0.5, 0.25], ["Ga", "2a", 0, 0, 0], ["Ta", "2b", 0, 0, 0.5], ["O", "4e", 0, 0, 0.2503], ["O", "8h", 0.2222, 0.2777, 0]], "relaxed_in": "r²SCAN", "starting_structure": "a measured one from the Crystallography Open Database"}, "values": {"host_band_gap_eV": 5.66, "stable_charges": null, "transition_levels": [{"charges": "+2/0", "above_valence_band_eV": null, "below_conduction_band_eV": null}, {"charges": "0/-2", "above_valence_band_eV": null, "below_conduction_band_eV": null}]}, "ground_state": {"method": "r²SCAN", "program": "our DFT code", "energy_above_hull_meV_per_atom": 0, "magnetic_order": "none"}, "notes_on_the_results": {"notes": ["VASP then ran HSE06 on four of the defect's structures and on the perfect cell, with the atoms held. Those are the states that were stable in r²SCAN or might become so, and the hybrid hasn't tested any other charge. The valence-band top is the perfect cell's highest level, moved by r²SCAN's step from its k-point to the true top, and the gap of 5.7 eV is HSE06's by our DFT code. These values leave out spin–orbit coupling, which narrows the ground state's gap by 0.11 eV.", "As the Fermi level rises through the gap, the defect's charge seems to go from +2 to 0, then −2. (+2/0) isn't settled: at a charge of +1, its electron might trap itself in so polar a crystal, and no distortion that would trap it was calculated. Whatever that state's energy, the charges +2 and 0 cross 0.60 eV above the valence-band top and 5.06 eV below the conduction-band bottom. The charge of 0 may not be stable at all, since the state at a charge of +1 may lie lower. (0/−2) isn't settled: at a charge of −1, the study in r²SCAN, with self-interaction taken out, traps its hole, and the hybrid binds it less than that study does, and by under 0.6 eV if at all, on a structure from that study. Whatever that state's energy, the charges 0 and −2 cross 0.65 eV above the valence-band top and 5.01 eV below the conduction-band bottom. The charge of 0 may not be stable at all, since the state at a charge of −1 may lie lower.", "Counting from the valence-band top, the study from r²SCAN's energies, in the same gap, has (+2/−1) unsettled at 0.45 eV; (−1/−2) at 0.80 eV. That study's energy at a charge of −1 isn't plain r²SCAN's, whose self-interaction tends to spread a carrier. The trapped hole's energy is taken from its orbital, as calculated in the same structure without that carrier.", "At a charge of −2, its 12 nearest O (at first 2.64 to 2.95 Å away) move about 0.1 Å outwards. At a charge of 0, one O atom nearby moves 1.6 Å, and then has 1 O at 1.51 Å. At a charge of +2, one O atom nearby moves 2.2 Å, and then has 2 O at 1.47 Å.", "At a charge of +2, HSE06 leaves a force of 1.0 eV/Å, net of any in the perfect cell, on an atom, so that state might gain up to some tenths of an eV by relaxing. With self-interaction taken out, the study in r²SCAN traps a hole 0.80 eV from the valence-band top, at a charge of −1. Methods can differ by half an eV or more on such a carrier, even on one structure.", "At a charge of +2 at least one starting structure didn't settle, or rearranged the whole cell, and is left out. At a charge of 0 or above, the vacancy's holes can bond the anions around it in many ways. So further starting structures brought those anions together, or moved one towards the empty site. The most promising new structures, if any, were also relaxed in r²SCAN, and count where it finds them clearly lower. A still lower one isn't ruled out.", "These further numbers aren't settled. A state at a charge of −1 isn't counted, since a carrier is bound less than in r²SCAN with its self-interaction taken out. If it is counted, then by HSE06's own states, at +2, 0, −1 and −2, the metastable (−1/−2) lies 0.51 eV above the valence-band top."]}, "run_times": {"this_property": ["Our DFT code, HSE06 single point with band energies (10 atoms, 4×4×4 k-mesh, bands at 3 k-points): 24 s on 16 vCPUs (AMD EPYC).", "Our DFT code, r²SCAN single point with band energies (10 atoms, 6×6×6 k-mesh, bands at 4 k-points): 11 s on 4 vCPUs (AMD EPYC).", "Our DFT code, r²SCAN DFPT Γ-point phonons, permittivity and Born charges with their ground state (10 atoms, 4×4×4 k-mesh, further k-points of its own for the field's response): 21 s on 16 vCPUs (Intel Xeon).", "pydefect, finite-size charge corrections, 41 runs: 2 to 4 s each on 4 vCPUs (AMD EPYC), summing to 1.8 min.", "Its runs, timed or not, include those on the perfect crystal, and the semilocal search for the defect's structures."]}}